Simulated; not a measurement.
{"formula": "KYbP2O7·2H2O", "space_group": "P2_1/c", "property": "refractive index and optical absorption", "method": {"name": "r²SCAN by independent particles, moved to HSE06's gap, without excitons, local fields, phonons or spin–orbit coupling", "program": "dft", "known_error": "We have no test on compounds of ytterbium, and in our tests on 54 other crystals with direct gaps over 1.2 eV, it missed the refractive index measured below the gap by 3% on average."}, "notes": ["Spin–orbit coupling, which is left out, splits a partly filled f shell, and may change the gap and this spectrum markedly.", "The onsets share the error of HSE06's gap. We have no test on such magnets, and in our tests on 44 magnetic insulators of 3d metals HSE06 missed the measured gap by 0.7 eV on average.", "Coordinates of k are in the reciprocal axes of the conventional cell.", "The remaining notes are on the crystal's structure and ground state.", "r²SCAN binds trivalent Yb too weakly, by about 0.6 eV for each Yb atom beyond its usual error, and divalent YbCl₂ by 0.4, in our tests against measurement. It also puts Yb's filled 4f levels too high, which narrows the gap of a compound of divalent Yb or closes it.", "Beside the open 4f shell of trivalent Ce, Eu or Yb, the gap in r²SCAN usually opens at the 4f levels, and was 4 to 8 times too narrow in our tests on five oxides.", "With spin–orbit coupling a gap in r²SCAN is usually too narrow, so it needn't be nearer the real one than the gap without.", "r²SCAN can choose the wrong magnetic order, or give one to a crystal that really has none."], "caution": "Some of these results are doubtful; see the notes after them.", "structure": {"cell": {"a": 7.69, "b": 10.395, "c": 9.996, "beta": 93.02}, "sites": [["K", "4e", 0.2469, 0.2197, 0.349], ["Yb", "4e", 0.2502, 0.6204, 0.1711], ["H", "4e", 0.0339, 0.1888, 0.0368], ["H", "4e", 0.2137, 0.4956, 0.4549], ["H", "4e", 0.0735, 0.0749, 0.1309], ["H", "4e", 0.3464, -0.1122, 0.9599], ["P", "4e", 0.1043, 0.6052, 0.8336], ["P", "4e", 0.4663, 0.6481, 0.8746], ["O", "4e", 0.002, 0.5101, 0.2144], ["O", "4e", 0.0871, 0.7161, 0.7349], ["O", "4e", 0.0767, 0.6461, 0.9769], ["O", "4e", 0.1218, 0.1229, 0.0572], ["O", "4e", 0.2799, 0.555, 0.4006], ["O", "4e", 0.3042, 0.5531, 0.8308], ["O", "4e", 0.3701, 0.0691, 0.637], ["O", "4e", 0.4368, 0.6907, 0.0171], ["O", "4e", 0.4569, 0.74, 0.2778]], "relaxed_in": "r²SCAN", "starting_structure": "a calculated one from the Materials Project"}, "values": {"refractive_index_at_long_wavelengths": 1.51, "electronic_permittivity": 2.28, "refractive_index_at_589_nm": 1.52, "refractive_index_at_589_nm_by_polarisation": {"at 34° from a": 1.51, "at 31° from c": 1.52, "along b": 1.52}, "birefringence_at_long_wavelengths": 0.017, "birefringence_at_589_nm": 0.018, "abbe_number": 94, "onset_of_direct_absorption_at_1_per_μm_eV": 4.8, "onset_above_band_gap_eV": 0.03, "onset_of_direct_absorption_at_10_per_μm_eV": 11.19, "direct_absorption_at_589_nm_per_μm": 0, "efficiency_of_an_ideal_solar_cell_0.5_μm_thick_by_direct_absorption_percent": 0.0}, "ground_state": {"method": "r²SCAN", "program": "dft", "energy_above_hull_meV_per_atom": 16, "magnetic_order": "ferromagnetic", "kind_of_order_is_decided_in_this_method": false}, "notes_on_the_results": {"notes": ["The shift to HSE06's gap, of 3.77 eV, is probably set by d or f levels. It would then be false for the other transitions, and this spectrum far from the real one.", "Every transition is moved up by 3.77 eV, which makes the least direct gap 4.78 eV, as in HSE06. That is also its band gap.", "The transition across r²SCAN's least direct gap, at the zone-boundary point k = (0.5, 0, 0), is forbidden or nearly so: its Kane energy 2|p|²/m is under 0.01 eV. No transition at that point up to 3.0 eV higher has a mean Kane energy of 1 eV.", "The polarisations' onsets lie close together: their spread, from where one reaches 1 per μm to where all do, is 0.04 eV.", "Up to 12 eV, the mean ε₂, smoothed by 0.1 eV, has peaks of 0.26 at 6.0 eV and 1.4 at 11.7 eV.", "The shift exceeds the gap that it corrects, so the strength of the absorption near the edge is uncertain. Where that absorption is strong, the index is uncertain too, even at long wavelengths. In a magnet one shift for all transitions is crude, and those within an ion's own shell, which colour many such crystals, are missing. r²SCAN misplaces the f levels of Yb, so the transitions from or to them are unreliable.", "The remaining notes are on the crystal's structure and ground state.", "The magnetic order is undecided, since the lowest states are too close to rank with confidence.", "The gap depends on the order: in r²SCAN and on the same k-points, another state, with opposed spins and no net moment, has a gap that is 0.07 eV wider.", "The ground state's band edges weren't searched for again with spin–orbit coupling, so its gap with that may be too wide."]}, "run_times": {"this_property": ["HSE06 single point with band energies (68 atoms, 12 k-points, bands at 6 k-points, spin-polarised): 46 min on 32 vCPUs (Intel Xeon).", "r²SCAN single point with independent-particle optics, 2 runs (68 atoms, 54 k-points, spin-polarised): 4.3 min (1 k-point for the optics, 104 empty bands) and 41 min (201 empty bands, k·p interpolation between the k-points) on 16 vCPUs (AMD EPYC).", "Together these used 37 vCPU-hours."]}}